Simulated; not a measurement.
{"formula": "BaHf(PO4)2", "space_group": "C2/m", "property": "refractive index and optical absorption", "method": {"name": "r²SCAN by independent particles, moved to HSE06's gap, without excitons, local fields, phonons or spin–orbit coupling", "program": "dft", "known_error": "In our tests on 54 crystals with direct gaps over 1.2 eV, it missed the refractive index measured below the gap by 3% on average, while Abbe numbers were about a quarter too high, and absorption near the edge was often only half the measured."}, "notes": ["The onsets share the error of HSE06's gap. In our tests on 19 crystals other than halides to which it gave over 6 eV, HSE06 missed the measured gap, mostly an edge of absorption, by 0.65 eV on average, and was usually too narrow.", "Coordinates of k are in the reciprocal axes of the conventional cell.", "The remaining notes are on the crystal's structure and ground state.", "The gap in r²SCAN is typically 20 to 30% too narrow, by our tests."], "structure": {"cell": {"a": 8.556, "b": 5.311, "c": 7.891, "beta": 93.41}, "sites": [["Ba", "2a", 0, 0, 0], ["Hf", "2c", 0, 0, 0.5], ["P", "4i", 0.3632, 0, 0.7193], ["O", "4i", 0.2277, 0, 0.5836], ["O", "4i", 0.3131, 0, 0.8996], ["O", "8j", 0.0356, 0.2636, 0.3112]], "relaxed_in": "r²SCAN", "starting_structure": "a calculated one from the Materials Project"}, "values": {"refractive_index_at_long_wavelengths": 1.66, "electronic_permittivity": 2.76, "refractive_index_at_589_nm": 1.68, "refractive_index_at_589_nm_by_polarisation": {"along b": 1.66, "at 29° from a": 1.67, "at 32° from c": 1.7}, "birefringence_at_long_wavelengths": 0.036, "birefringence_at_589_nm": 0.037, "abbe_number": 63, "onset_of_direct_absorption_at_1_per_μm_eV": 6.94, "onset_above_band_gap_eV": 0.12, "onset_of_direct_absorption_at_10_per_μm_eV": 7.36, "direct_absorption_at_589_nm_per_μm": 0, "efficiency_of_an_ideal_solar_cell_0.5_μm_thick_by_direct_absorption_percent": 0.0}, "ground_state": {"method": "r²SCAN", "program": "dft", "energy_above_hull_meV_per_atom": 0, "magnetic_order": "none"}, "notes_on_the_results": {"notes": ["Every transition is moved up by 1.21 eV, which makes the least direct gap 6.91 eV, as in HSE06. The band gap in HSE06 is 6.82 eV, and without phonons nothing is absorbed between the two.", "The transition across r²SCAN's least direct gap, at a point near k = (0.16, 0, −0.13), is weak: its Kane energy 2|p|²/m is 0.16 eV, as a mean over polarisations. The first transition at that point whose mean Kane energy is 1 eV or more lies 0.70 eV higher.", "Some polarisation reaches 1 per μm at 6.91 eV, and at 7.09 eV all of them do, a spread of 0.18 eV.", "Up to 14 eV, the mean ε₂, smoothed, has peaks of 2.9 at 8.0 eV, 3.0 at 9.6 eV, 3.1 at 11.6 eV and 3.2 at 13.0 eV."]}, "run_times": {"this_property": ["HSE06 single point with band energies (12 atoms, 30 k-points, bands at 2 k-points): 26 s on 16 vCPUs (AMD EPYC).", "r²SCAN single point with independent-particle optics, 2 runs (12 atoms, 96 k-points): 26 s (1 k-point for the optics, 37 empty bands) and 6.6 min (51 empty bands) on 4 vCPUs (AMD EPYC).", "Together these used 35 vCPU-minutes."]}}